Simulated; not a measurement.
{"formula": "CuInS2", "space_group": "Pna2_1", "property": "orbital make-up of the electronic states", "method": {"name": "r²SCAN, with Löwdin's projections of the states", "program": "our DFT code", "known_error": "In our tests on 61 crystals, our DFT code and VASP agreed within 0.05 eV on a centre and 1 point on a share nine times in ten, but another choice of orbitals often changes a share by 10 to 60% of itself, and typically moves a centre by 0.1 eV, or by 0.3 for an early metal's d and 0.7 for a metal's p."}, "notes": ["Our DFT code projects the states on free atoms' orbitals, made orthogonal by Löwdin's method, and our own script averages over energy, so counts and shares are approximate.", "A shell's centre is the mean energy of the middle 80% of its filled states, over all its element's atoms, and its marks are the means around their 10% and 90% points. Its count includes its share of the bonds, so a formally empty shell has one too.", "Energies are from the valence-band top, and states are counted down to −12 eV, or −17 for In 5s, In 5p and S 3p. A shell may have gaps between its marks, so its centre is a mean and needn't be a level. Weight in a distant band can pull a mark far out, and the centre too.", "The shares of the highest filled and the lowest empty state are means over any states that are degenerate with them. Those within 0.3 eV can differ, since a flatter band nearby can outweigh that state.", "The rest of the states lies in shells that aren't named, such as most elements' outer s, or in no orbital, as between the atoms. At the lowest empty state it is so large that the named shells are a poor description. Most metals' empty p shells aren't projected on, so their neighbours' counts and shares take in part of that weight.", "These states are calculated without spin–orbit coupling, which would split In 5p.", "The remaining notes are on the crystal's structure and ground state.", "r²SCAN puts Cu's and Ag's filled d levels too high, so such a compound's gap is typically 0.6 to 1.1 eV too narrow, and can close."], "caution": "Some of these results are doubtful; see the notes after them.", "structure": {"cell": {"a": 6.769, "b": 7.797, "c": 6.432}, "sites": [["Cu", "4a", 0.0839, 0.1255, 0], ["In", "4a", 0.0869, 0.624, 0.002], ["S", "4a", 0.0714, 0.1117, 0.6425], ["S", "4a", 0.0925, 0.6389, 0.6143]], "relaxed_in": "r²SCAN", "starting_structure": "a calculated one from the Open Quantum Materials Database"}, "values": {"filled_shells": {"Cu 3d": {"electrons_per_atom": 9.8, "centre_eV": -1.71, "lower_mark_eV": -3.8, "upper_mark_eV": -0.7}, "In 5s": {"electrons_per_atom": 1.0, "centre_eV": -7.21, "lower_mark_eV": -14.0, "upper_mark_eV": -3.1}, "In 5p": {"electrons_per_atom": 1.5, "centre_eV": null, "lower_mark_eV": null, "upper_mark_eV": -2.0}, "S 3p": {"electrons_per_atom": 4.8, "centre_eV": -4.09, "lower_mark_eV": -6.3, "upper_mark_eV": -1.3}}, "shares_within_0.3_eV_of_the_valence_band_top_percent": {"Cu 3d": 53, "S 3p": 42, "In 5p": 1, "the rest": 3}, "shares_within_0.3_eV_of_the_conduction_band_bottom_percent": {"In 5s": 33, "S 3p": 23, "Cu 3d": 5, "In 5p": 1, "the rest": 39}, "shares_of_the_highest_filled_state_percent": {"Cu 3d": 49, "S 3p": 47, "In 5p": 1, "the rest": 3}, "shares_of_the_lowest_empty_state_percent": {"In 5s": 37, "S 3p": 15, "Cu 3d": 1, "the rest": 48}}, "ground_state": {"method": "r²SCAN", "program": "our DFT code", "energy_above_hull_meV_per_atom": 0, "magnetic_order": "none"}, "notes_on_the_results": {"notes": ["Part of In 5p lies far down, among the s bands, which pull its lower mark down to −14.0 eV, and can pull its centre too, which comes out at −6.77 eV, so neither is given as a value.", "At the conduction-band bottom the band is so light that few k-points lie near it, so the shares within 0.3 eV of it may be off by 10 points."]}, "run_times": {"this_property": ["Our DFT code, r²SCAN single point with density of states (16 atoms, 100 k-points, 504-point k-mesh for the density of states): 45 s on 16 vCPUs (AMD EPYC)."]}}